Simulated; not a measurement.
{"formula": "Sr2Pb3O8", "space_group": "C2/m", "property": "elastic stiffness", "method": {"name": "r²SCAN, from the stresses under strains of about 1% with the atoms relaxed, at 0 K", "program": "dft", "known_error": "In our tests of r²SCAN on semiconductors and insulators without moments, the bulk modulus was typically 6% from the measured one (167 crystals), and the shear modulus 4%, mostly too high (57)."}, "notes": ["The constants are the independent ones, in Voigt's notation, with x along a and y in the plane of a and b.", "The first three moduli are a polycrystal's, as Hill's means of Reuss's and Voigt's bounds, and they give the sound speeds and the Debye temperature. The hydrostatic bulk modulus is a single crystal's, in the limit of zero pressure. The minimum conductivity is Cahill's estimate of what vibrations alone would carry in the same solid fully disordered, at high temperature, and isn't the crystal's.", "An elastically stable crystal can still have unstable vibrations.", "The values leave out spin–orbit coupling.", "The remaining notes are on the crystal's structure and ground state.", "The gap in r²SCAN is typically 20 to 30% too narrow, by our tests."], "structure": {"cell": {"a": 12.071, "b": 6.727, "c": 5.626, "beta": 110.95}, "sites": [["Sr", "4i", 0.2805, 0, 0.8421], ["Pb", "2a", 0, 0, 0], ["Pb", "4h", 0, 0.2614, 0.5], ["O", "4i", 0.1014, 0, 0.4149], ["O", "4i", 0.3902, 0, 0.5459], ["O", "8j", 0.1085, 0.2184, 0.8975]], "relaxed_in": "r²SCAN", "starting_structure": "a calculated one from the Alexandria database"}, "values": {"bulk_modulus_GPa": 94.1, "shear_modulus_GPa": 34.6, "young_modulus_GPa": 92.6, "poisson_ratio": 0.34, "elastically_stable": true, "elastic_constants_GPa": {"C11": 134, "C12": 52.2, "C13": 65.8, "C22": 165, "C23": 89.9, "C33": 146, "C44": 39.0, "C55": 43.3, "C66": 20.9, "C15": -3.9, "C25": -3.6, "C35": -12.3, "C46": -0.6}, "density_g_per_cm3": 7.2, "hydrostatic_bulk_modulus_GPa": 92.6, "bulk_modulus_bounds_GPa": [92.6, 95.7], "shear_modulus_bounds_GPa": [32.8, 36.5], "universal_anisotropy_index": 0.58, "bulk_over_shear_modulus": 2.72, "young_moduli_along_x_y_z_GPa": [103, 108, 82.9], "linear_compressibilities_along_x_y_z_per_TPa": [4.91, 2.91, 2.98], "longitudinal_sound_speed_km_per_s": 4.42, "transverse_sound_speed_km_per_s": 2.19, "mean_sound_speed_km_per_s": 2.46, "debye_temperature_K": 288, "minimum_lattice_thermal_conductivity_W_per_m_K": 0.76}, "ground_state": {"method": "r²SCAN", "program": "dft", "energy_above_hull_meV_per_atom": 0, "magnetic_order": "none"}, "run_times": {"this_property": ["r²SCAN relaxation in a fixed cell for the elastic constants, 6 runs (13 atoms, 100 k-points): from 14 s to 38 s (both of those: 4 steps) on 4 vCPUs, summing to 2.7 min.", "r²SCAN relaxation in a fixed cell for the elastic constants, 3 runs (13 atoms, 100 k-points): from 3 s (5 steps) to 4 s (4 steps) on one H100 GPU, summing to 11 s.", "Together these used 11 vCPU-minutes and 11 s of an H100."]}}